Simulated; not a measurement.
{"formula": "CoNi2Sb6", "space_group": "P-31m", "property": "Bader charges", "method": {"name": "r²SCAN, with Bader's analysis of the density", "program": "our DFT code", "known_error": "In our tests on over 100 crystals, our DFT code's and VASP's mean charges of an element differed by 0.01 e in the median, and by about 0.3 e at most, in perchlorates, where our DFT code's match a calculation with all the electrons."}, "notes": ["A Bader charge is not an oxidation state: in a salt it's usually smaller, and in an alloy it also counts how the atoms share the space.", "Our own script averages the atoms' charges, and gives any maximum of the density on a bond between two like atoms of a non-metal or metalloid to those atoms.", "Electrons between the atoms, as in an electride, count as an atom's unless the density has a maximum there.", "The values leave out spin–orbit coupling.", "The remaining notes are on the crystal's structure and ground state.", "r²SCAN puts the magnetic metals Cr, Fe and Co too low in energy beside many of their compounds, so one that has been made can seem unstable, most of all where that element is among its competing phases."], "values": {"mean_charges_e": {"Co": -0.21, "Ni": -0.36, "Sb": 0.15}, "mean_basin_volumes_Å3": {"Co": 14.0, "Ni": 13.7, "Sb": 24.3}}, "structure": {"cell": {"a": 6.55, "c": 5.032}, "sites": [["Co", "1a", 0, 0, 0], ["Ni", "2d", "1/3", "2/3", 0.5], ["Sb", "6k", 0.3421, 0, 0.2392]], "relaxed_in": "r²SCAN", "starting_structure": "a calculated one from the Alexandria database"}, "ground_state": {"method": "r²SCAN", "program": "our DFT code", "energy_above_hull_meV_per_atom": 59, "magnetic_order": "none"}, "run_times": {"this_property": ["Our DFT code, r²SCAN single point with Bader charges (9 atoms, 640 k-points): 47 s on 4 vCPUs (AMD EPYC)."]}}